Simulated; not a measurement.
{"formula": "Cs2PaF7", "space_group": "C2/c", "property": "dielectric response", "method": {"name": "r²SCAN perturbation theory, at 0 K", "program": "dft", "known_error": "In our tests against measurements, in r²SCAN, electronic permittivities under 5, in transition metals' compounds, were typically 10% off (4 crystals), and static ones under 20 were 4% off (85, mostly measured at room temperature), but no tested crystal had Pa or a heavier actinide."}, "notes": ["The indices and the reflectance, at normal incidence, hold well below the gap and above the vibrations, and the polarisability is by Clausius and Mossotti's relation. A single permittivity is a mean over directions, and the single index and the reflectance follow from the mean electronic permittivity. The principal indices are listed lowest first, and the birefringence is their spread.", "Tensors have x along a and y in the plane of a and b, and a Born tensor is that of the atom at its site's listed position, with a row for each direction of the field. An element's sites are numbered in the structure's order.", "The listed frequencies are harmonic, at Γ and transverse, with each degenerate set given once. Stability away from Γ wasn't calculated.", "The values leave out spin–orbit coupling.", "The remaining notes are on the crystal's structure and ground state.", "Few compounds of Pa have been made, so a missing competing phase is likelier than usual.", "Where empty 5f levels set the gap, that in r²SCAN can be far narrower than a hybrid functional's, and we haven't tested it against measurement.", "With spin–orbit coupling a gap in r²SCAN is usually too narrow, so it needn't be nearer the real one than the gap without."], "structure": {"cell": {"a": 14.459, "b": 7.305, "c": 8.3, "beta": 122.63}, "sites": [["Cs", "8f", 0.1703, 0.0122, 0.1197], ["Pa", "4e", 0, 0.4693, 0.25], ["F", "4e", 0, 0.1653, 0.25], ["F", "8f", 0.0688, 0.3778, 0.0752], ["F", "8f", 0.1052, 0.3002, 0.7882], ["F", "8f", 0.1626, 0.38, 0.4725]], "relaxed_in": "r²SCAN", "starting_structure": "a measured one from the Crystallography Open Database"}, "values": {"static_permittivity": 10.9, "electronic_permittivity": 2.49, "ionic_permittivity": 8.36, "refractive_index": 1.58, "principal_refractive_indices": [1.576, 1.578, 1.585], "birefringence": 0.009, "reflectance_below_the_gap": 0.05, "electronic_polarisability_Å3_per_formula_unit": 14.7, "static_permittivity_tensor": [[11.5, 0, -3.1], [0, 7.23, 0], [-3.1, 0, 13.8]], "electronic_permittivity_tensor": [[2.51, 0, -0.01], [0, 2.48, 0], [-0.01, 0, 2.49]], "born_charges_e": [{"site": "Cs", "mean": 1.41, "tensor": [[1.39, -0.03, 0.1], [-0.05, 1.49, 0.06], [0.07, 0.1, 1.35]]}, {"site": "Pa", "mean": 5.93, "tensor": [[6.03, 0, -0.3], [0, 5.67, 0], [-0.19, 0, 6.1]]}, {"site": "F1", "mean": -1.23, "tensor": [[-0.78, 0, -0.05], [0, -2.03, 0], [-0.02, 0, -0.89]]}, {"site": "F2", "mean": -1.3, "tensor": [[-1.41, 0.25, 0.7], [0.24, -0.88, 0.1], [0.72, 0.07, -1.61]]}, {"site": "F3", "mean": -1.23, "tensor": [[-1.3, 0.72, -0.04], [0.69, -1.59, 0.16], [-0.04, 0.14, -0.79]]}, {"site": "F4", "mean": -1.23, "tensor": [[-1.3, 0.22, -0.59], [0.22, -0.84, 0.29], [-0.65, 0.29, -1.55]]}], "infrared_active_frequencies_cm-1": [52, 53, 56, 72, 75, 83, 97, 107, 117, 119, 163, 174, 189, 201, 223, 230, 245, 270, 278, 290, 337, 344, 361, 377, 394, 410, 539], "permittivity_that_each_adds": [0.01, 1.47, 0.08, 0.31, 0.64, 0.48, 1.94, 0.13, 0.63, 0.9, 0.12, 0.0, 0.05, 0.18, 0.15, 0.11, 0.04, 0.01, 0.0, 0.02, 0.03, 0.28, 0.06, 0.03, 0.32, 0.38, 0.0], "other_optical_frequencies_cm-1": [42, 44, 49, 58, 64, 66, 78, 80, 92, 102, 122, 147, 163, 166, 170, 185, 198, 228, 242, 258, 292, 313, 334, 354, 373, 379, 390, 394, 426, 526], "highest_polar_longitudinal_frequency_cm-1": 539}, "ground_state": {"method": "r²SCAN", "program": "dft", "energy_above_hull_meV_per_atom": 0, "magnetic_order": "none"}, "notes_on_the_results": {"notes": ["Of the 8.36 that the ions add to the mean permittivity, 1.94 comes from the vibration at 97 cm⁻¹ (kinetic energy 84% F and 10% Pa), 1.47 from that at 53 cm⁻¹ (44% F, 42% Cs and 14% Pa) and 0.90 from that at 119 cm⁻¹ (77% F and 15% Cs). The polar vibrations' mean frequency, weighted by what each adds and taken over inverse squares, is 85 cm⁻¹.", "The lowest optical vibration's kinetic energy is 51% Cs and 49% F, and the highest one's 100% F.", "The structure's symmetry forbids piezoelectricity."]}, "run_times": {"this_property": ["r²SCAN DFPT Γ-point phonons, permittivity and Born charges with their ground state (20 atoms, 30 k-points): 10 min on 16 vCPUs (AMD EPYC)."]}}